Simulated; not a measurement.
{"formula": "SrFeHf2N4", "space_group": "Cmcm", "property": "magnetic ground state among collinear orders", "method": {"name": "r²SCAN", "program": "dft", "known_error": "On metals of V to Ni other than oxides and halides in our tests, it told rightly whether a magnet has a net moment or is an antiferromagnet in 82 of 96, made strong magnets' net moments 14% too large on average, and gave moments to 13 of 22 that have no magnetic order. Its competing phases and elements may have used any of our builds. Put on one zero, their energies agreed within 0.13 meV per atom in nine of ten, but about one magnetic run in fifty ended in another state."}, "notes": ["The moments are spins alone, and a site's is that within a sphere whose radius is about 0.4 of its atom's shortest bond.", "A label such as N2 counts that element's sites, in the structure's order.", "The values with spin–orbit coupling rest on a further run, with no atom moved and the spins started along c. All the others leave it out.", "Plain r²SCAN's moments in the antiferromagnetic metals that we tested were about right where the measured ones are large, but 1 to 2 μB too high where those are about 2 μB or less. Plain r²SCAN also gives moments, small or large, to many metals that have no magnetic order."], "caution": "Some of these results are doubtful; see the notes after them.", "structure": {"cell": {"a": 3.272, "b": 11.15, "c": 11.225}, "sites": [["Sr", "4c", 0, 0.1, 0.25], ["Fe", "4c", 0, 0.831, 0.25], ["Hf", "8f", 0, 0.367, 0.0491], ["N", "4a", 0, 0, 0], ["N", "4c", 0, 0.4236, 0.25], ["N", "8f", 0, 0.2611, 0.6067]], "relaxed_in": "r²SCAN", "starting_structure": "a calculated one from the Alexandria database"}, "values": {"magnetic_order": "antiferromagnetic", "kind_of_order_is_decided_in_this_method": true, "net_moment_μB_per_formula_unit": 0.0, "site_moments_μB": {"Fe": [2.73, -2.73], "N2": [0.05, -0.05], "N3": [0.11, -0.11]}, "with_spin_orbit": {"sizes_of_spin_moments_μB": {"Fe": 2.73}}, "without_it_on_the_same_k_points": {"sizes_of_spin_moments_μB": {"Fe": 2.74}}, "list_of_orders": [{"order": "the ground state's order (spins opposed in all of the Fe–Fe pairs at 3.29 Å, half at 5.82 Å and none at 6.78 Å)", "energy_meV_per_magnetic_atom": -108}, {"order": "spins opposed in all of the Fe–Fe pairs at 3.29 Å, half at 5.82 Å and all at 6.78 Å", "energy_meV_per_magnetic_atom": -105}, {"order": "spins opposed in all of the Fe–Fe pairs at 3.29 Å, half at 5.82 Å and half at 6.78 Å", "energy_meV_per_magnetic_atom": -99}, {"order": "spins opposed in half of the Fe–Fe pairs at 3.29 Å, 1/4 at 5.82 Å and none at 6.78 Å", "energy_meV_per_magnetic_atom": -74}, {"order": "parallel spins", "energy_meV_per_magnetic_atom": 0}]}, "ground_state": {"method": "r²SCAN", "program": "dft", "energy_above_hull_meV_per_atom": 19}, "notes_on_the_results": {"notes": ["By their coarse meshes of k-points, the list's energies can be several meV off.", "Spins are opposed in all of the Fe–Fe pairs at 3.27 Å. The spins form (110) layers 1.1 to 2.1 Å apart, two up and two down.", "This is the lowest state found from 12 collinear starts. The list's distances and energies, per Fe, are from rougher runs with fewer k-points, on the structure relaxed from parallel spins. With the two compared states relaxed and with the full k-points, this state lies 148 meV per Fe below parallel spins. The list leaves out further states, from −32 up.", "In its magnetic order, a distortion strains the crystal by up to 0.4% and shifts atoms by up to 0.05 Å, which is averaged out in the structure that is given. Before that averaging, Fe has 4 N (1 at 1.90, 2 at 1.91 and 1 at 1.97 Å).", "Without a U, r²SCAN may turn an insulating nitride with moments into a metal: in our tests HSE06 opened a gap of over 0.3 eV in 12 of 40 such metals."]}}